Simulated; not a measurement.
{"formula": "CsLuSe2", "space_group": "P6_3/mmc", "property": "refractive index and optical absorption", "method": {"name": "r²SCAN+rVV10 by independent particles, moved to HSE06's gap, without excitons, local fields, phonons or spin–orbit coupling", "program": "dft", "known_error": "In our tests on 54 crystals with direct gaps over 1.2 eV, it missed the refractive index measured below the gap by 3% on average, while Abbe numbers were about a quarter too high, and absorption near the edge was often only half the measured."}, "notes": ["The onsets share the error of HSE06's gap. In our tests on 150 semiconductors to which it gave 1 to 4 eV, HSE06 missed the measured gap by 0.3 eV on average, and was up to about 1 eV too narrow in ionic ones.", "The remaining notes are on the crystal's structure and ground state.", "The gap in r²SCAN+rVV10 is typically 20 to 30% too narrow, by our tests."], "caution": "Some of these results are doubtful; see the notes after them.", "values": {"refractive_index_at_long_wavelengths": 2.31, "electronic_permittivity": 5.34, "refractive_index_at_589_nm": 2.45, "refractive_index_at_589_nm_by_polarisation": {"across c": 2.47, "along c": 2.4}, "birefringence_at_long_wavelengths": 0.054, "birefringence_at_589_nm": 0.075, "abbe_number": 12, "onset_of_direct_absorption_at_1_per_μm_eV": 3.49, "onset_above_band_gap_eV": 0.85, "onset_of_direct_absorption_at_10_per_μm_eV": 3.6, "direct_absorption_at_589_nm_per_μm": 0, "efficiency_of_an_ideal_solar_cell_0.5_μm_thick_by_direct_absorption_percent": 1.0}, "structure": {"cell": {"a": 4.127, "c": 16.556}, "sites": [["Cs", "2c", "1/3", "2/3", 0.25], ["Lu", "2a", 0, 0, 0], ["Se", "4f", "1/3", "2/3", 0.5921]], "relaxed_in": "r²SCAN+rVV10", "starting_structure": "a calculated one, made by putting other elements into a structure from the Materials Project or the Crystallography Open Database and relaxing it with the learned potential PET-OMat"}, "ground_state": {"method": "r²SCAN+rVV10", "program": "dft", "energy_above_hull_meV_per_atom": 0, "magnetic_order": "none"}, "notes_on_the_results": {"notes": ["Every transition is moved up by 0.47 eV, which makes the least direct gap 3.36 eV, as in HSE06. The band gap in HSE06 is 2.64 eV, and without phonons nothing is absorbed between the two.", "The transition across r²SCAN+rVV10's least direct gap, at Γ, is weak: its Kane energy 2|p|²/m is 0.18 eV, as a mean over polarisations (0.27 across c and 0.00 along c). That is summed over the 4 transitions within about 0.03 eV of the lowest. The first transition at that point whose mean Kane energy is 1 eV or more lies 0.14 eV higher.", "The polarisations' onsets lie close together: their spread, from where one reaches 1 per μm to where all do, is 0.02 eV.", "Up to 10 eV, the mean ε₂, smoothed by 0.1 eV, has peaks of 8.0 at 4.3 eV, 9.3 at 6.6 eV and 8.8 at 7.6 eV.", "Sunlight (AM1.5G) offers 4.6 mA/cm² above the band gap of 2.64 eV, of which a film 500 nm thick on a mirror, with no reflection at its front, absorbs 0.5 by direct transitions. With only the radiative loss of a perfect absorber with that gap, a film's efficiency would be 1.0%. With so indirect a gap a real film also absorbs with a phonon's help, as silicon does, and could be far more efficient.", "Spin–orbit coupling, which is left out, narrows the least direct gap by 0.18 eV, and may move the onsets by as much."]}, "run_times": {"this_property": ["HSE06 single point (8 atoms, 72 k-points): 31 s on 16 vCPUs (Intel Xeon).", "r²SCAN+rVV10 single point with independent-particle optics (8 atoms, 98 k-points, 120 bands, k·p interpolation between the k-points): 89 s on 4 vCPUs (Intel Xeon).", "r²SCAN+rVV10 single point with independent-particle optics (8 atoms, 98 k-points, 1 k-point for the optics, 29 empty bands): 39 s on 4 vCPUs (Intel Xeon).", "Together these used 17 vCPU-minutes."]}}